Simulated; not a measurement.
{"series": "Guests put into the same voids of amorphous Ta₅₀Si₂₀N₃₀, in which only the guest changes", "guest": "Re", "host": "amorphous Ta₅₀Si₂₀N₃₀", "what": "One extra Re atom, put in turn into each cell's roomiest void and the roomiest that lies 4.5 Å or more from that, and the lowest way that was found out of the place in which it comes to rest. That can be the site of a host atom, which it has pushed away. These are single hops, often uphill or with neighbours moving too, and not a path across the film.", "method": "Plane-wave PAW DFT in our DFT code, in neutral cells at the host's own lattice, with a Gaussian smearing of 0.1 eV and no vibrational terms. r²SCAN relaxed the atoms to about 0.025 eV/Å, and ran climbing-image elastic bands to 0.06, at the one k-point (¼, ¼, ¼) and without the program's default test that a top has only one unstable direction. Its energies are single points with a search for lower electronic states, on a shifted 2×2×2 mesh, with a smooth cutoff centred on 510 eV, and are extrapolated to no smearing. PBEsol and RPBE have the same structures, scaled to the host's volume in that functional, with no relaxation or search of their own, so a very low barrier can come out negative. They start from r²SCAN's state, or for a foreign guest from V to Ni afresh, with a moment on it.", "search": "The learned potential PET-MAD-S 1.6 let the guest fall, up to six times, to any lower state that it found within 2 Å or behind a barrier under 0.3 eV. It then pulled it in up to 16 directions until it rested in a well 2 Å or more away, and relaxed up to six of those paths. r²SCAN ran up to four of the lowest. From r²SCAN's start, another learned potential then made bands to up to 32 points around the guest, and r²SCAN ran up to three of the lowest. Where r²SCAN met a lower start, both searches proposed again from there, for up to six rounds in all. r²SCAN's lowest band from the last start that moves the guest 1.8 Å or more is given, with any that ends in a well preferred. In 1 of the voids a like guest's result pointed to a much lower path or site, so its path, or its whole structure with this guest in its place, was tried too, with more rounds from any lower start. ", "definitions": "The solution energy is the cell's with the guest, less the host's and that of an atom of the guest's element. Where the host relaxed to a lower state once the guest was taken out, that state is the reference (host_settled_by_eV). The barrier is the path's top over its start, and the top over the element is the sum of those two. Any settling of the glass along the path counts in its top and end. An element's reference is its crystal, relaxed in each functional: hexagonal close-packed Re. A rate is (kT/h) exp(−barrier/kT), with that prefactor assumed, for a guest that is already at the start. It ignores the hop back, and so is no rate of diffusion. Neighbours lie within 0.45 Å of the sum of the two covalent radii. Charges and volumes are Bader's, and are null where the program warned of unstable basins at or beside the guest, and for Be, whose charges proved erratic. Moments are Hirshfeld's, and in a host that is otherwise no magnet a small one on the cell alone may be an artefact. atoms_near lists those within 3.6 Å of the guest, by their x, y and z from it in Å. band is at the one k-point, and gives each image's distance of the guest from its start in Å, and its energy in eV. Of the other bands, an unfinished one was usually stopped as too high, so its top is no saddle, and one to no well ends under 0.05 eV below its top. band's_warnings are the program's own codes. estimated_change_at_a_relaxed_volume_eV comes from the pressures and the bulk modulus, and isn't included in any value.", "lab_check": "This missed its check. It rests on three loose measurements of Cu's activation energy, with a mark of 25% on average. The last probably includes the energy of solution, and our mean top over the element is 58% under it. We found no value that we could use for amorphous Ta–N, Ta–Si–N, Ti–Si–N, W–N or a carbide. In 32 scored cases in metallic glasses the same barrier was on average 53% off, and too low in all. So these single hops' barriers and rates shouldn't be taken for those of long-range diffusion. No solution energy was checked.", "known_errors": "Sites differ, so in nitrides and carbides a case's mean solution energy has a standard error of about 0.24 eV (34% of its typical size), and its mean barrier one of 0.23 eV (18%). In other hosts those are 0.16 eV (26%) and 0.18 eV (16%). A missed path leaves a barrier too high, and a missed site leaves a solution energy too high and usually its barrier too low. A settling of the glass that no run exposed counts as binding, and leaves a solution energy too low. The later rounds of the search lowered the first round's top by over 0.1 eV in 161 of 791 voids. In 5% of hops the motion across the top is chiefly the host's, so the barrier of the guest's own step may differ. In 15 cases, a search twice as hard from another seed moved 90 solution energies by a mean of 0.24 eV (31% of their mean size): 22 down and 14 up by over 0.1 eV, and at worst by 2.0. It moved 88 barriers by a mean of 0.29 eV (22% of their mean size): 22 down and 24 up by over 0.1 eV, and at worst by 2.5. It moved those 15 cases' mean barriers by a mean of 0.16 eV (12% of their mean size). Going from the one k-point to the mesh moved 1309 barriers of voids and vacancies by a mean of 0.05 eV (5% of their mean size), and a 3×3×3 mesh then moved 16 voids' barriers by a mean of 0.02 eV (1% of their mean size). VASP's r²SCAN, on the same structures, differed from 23 barriers by a mean of 0.005 eV (0.5% of their mean size). The test of a top's order left 13 voids' barriers unchanged, 12 of them in metallic glasses. Three more, in trial cells of nitrides, gave no comparison, as the repeat found a lower start. No larger cell was tried.", "the_host": {"cells": "3 periodic cells with no surface, chosen from four or five for a low energy and no strong Bragg peak, though so small a cell can be partly ordered or demixed. Learned potentials quenched them from the melt (NEP89, under 1 GPa, at about 9, 30 and 100 K/ps), with springs to keep hot anions from pairing. The learned PET-MAD-S 1.6 annealed each briefly and kept whichever of 750 or more local disturbances, swaps of unlike atoms among them, lowered it, and r²SCAN relaxed it to about zero stress. Such a glass can still settle further, and a deposited film can be more porous, less pure or crystalline.", "atoms_in_a_cell": {"N": 33, "Si": 22, "Ta": 55}, "in_r²SCAN_without_spin": {"density_g_cm3": 12.28, "one_cell's_rough_bulk_modulus_GPa": 220, "states_at_the_Fermi_level_per_eV_and_atom": 0.37, "mean_Bader_charges_e": {"N": -1.72, "Si": -0.85, "Ta": 1.37}}}, "over_the_voids": {"solution_energy_eV": {"count": 6, "r²SCAN's_range": [-0.72, 1.27], "r²SCAN's_standard_error": 0.31, "methods'_agreement_beyond_0.05_eV": {"on_each_member's_sign": {"agree": 5, "disagree": 1}, "on_each_pair's_order": {"agree": 14, "disagree": 1}}}, "barrier_eV": {"count": 6, "r²SCAN's_range": [0.94], "r²SCAN's_standard_error": 0.35, "methods'_agreement_beyond_0.05_eV": {"on_each_member's_sign": {"agree": 6, "disagree": 0}, "on_each_pair's_order": {"agree": 13, "disagree": 1, "too_close_to_tell": 1}}}, "top_over_the_element_eV": {"count": 6, "r²SCAN's_range": [1.16, 2.69], "r²SCAN's_standard_error": 0.24, "methods'_agreement_beyond_0.05_eV": {"on_each_member's_sign": {"agree": 6, "disagree": 0}, "on_each_pair's_order": {"agree": 12, "disagree": 2, "too_close_to_tell": 1}}}}, "voids": [{"cell": 1, "solution_energy_eV": {"r²SCAN": -0.11, "PBEsol": 0.07, "RPBE": 0.12}, "barrier_eV": {"r²SCAN": 1.27, "PBEsol": 1.18, "RPBE": 1.08}, "top_over_the_element_eV": {"r²SCAN": 1.16, "PBEsol": 1.25, "RPBE": 1.2}, "end_over_start_eV": {"r²SCAN": 0.71, "PBEsol": 0.52, "RPBE": 0.57}, "log10_of_the_hop's_rate_per_s": {"100 °C": {"r²SCAN": -4.3, "PBEsol": -3.0, "RPBE": -1.7, "spread": 2.6}, "400 °C": {"r²SCAN": 3.6, "PBEsol": 4.3, "RPBE": 5.1, "spread": 1.5}}, "in_r²SCAN": {"start's_distance_from_the_void_Å": 2.4, "at_the_start": {"neighbours": {"Si": {"count": 6, "shortest_Å": 2.3, "mean_Å": 2.5}, "Ta": {"count": 5, "shortest_Å": 2.89, "mean_Å": 3.12}}, "charge_e": -1.15, "volume_Å³": 20.9, "moment_μB": 0.0}, "host_atoms_displaced_over_1_Å_at_the_start": {"Si": 1}, "rise_in_the_cell's_pressure_on_insertion_GPa": 1.3, "estimated_change_at_a_relaxed_volume_eV": {"solution_energy": -0.03, "barrier": -0.02}, "at_the_top": {"neighbours": {"Si": {"count": 5, "shortest_Å": 2.32, "mean_Å": 2.52}, "Ta": {"count": 4, "shortest_Å": 2.69, "mean_Å": 2.97}}, "charge_e": -0.97, "volume_Å³": 21.1, "moment_μB": 0.0}, "moving_most_across_the_top": "the guest", "at_the_end": {"neighbours": {"N": {"count": 2, "shortest_Å": 2.29, "mean_Å": 2.36}, "Si": {"count": 3, "shortest_Å": 2.47, "mean_Å": 2.47}, "Ta": {"count": 6, "shortest_Å": 2.62, "mean_Å": 2.95}}, "charge_e": -0.46, "volume_Å³": 17.9, "moment_μB": 0.0}, "jump_Å": 2.41, "neighbours_left_behind": 7, "other_atoms_that_moved_over_1_Å": ["Si 1.4"], "band": [[0.0, 0.0], [0.0, 0.25], [0.1, 0.53], [0.4, 0.96], [1.0, 1.28], [1.5, 0.93], [1.9, 0.56], [1.9, 0.44], [2.0, 0.34], [2.1, 0.51], [2.4, 0.55]], "band's_warnings": ["neb_end_point"], "other_bands'_tops_eV": ["1.28", "1.34", "1.34", "1.34", "3.44 (unfinished)"], "moved_with_spin": false, "rise_in_the_cell's_pressure_from_start_to_top_GPa": 0.34}}, {"cell": 1, "solution_energy_eV": {"r²SCAN": 0.62, "PBEsol": 0.65, "RPBE": 0.75}, "barrier_eV": {"r²SCAN": 1.53, "PBEsol": 1.61, "RPBE": 1.34}, "top_over_the_element_eV": {"r²SCAN": 2.15, "PBEsol": 2.26, "RPBE": 2.09}, "end_over_start_eV": {"r²SCAN": 0.17, "PBEsol": 0.08, "RPBE": 0.06}, "log10_of_the_hop's_rate_per_s": {"100 °C": {"r²SCAN": -7.8, "PBEsol": -8.9, "RPBE": -5.2, "spread": 3.7}, "400 °C": {"r²SCAN": 1.7, "PBEsol": 1.1, "RPBE": 3.1, "spread": 2.0}}, "in_r²SCAN": {"start's_distance_from_the_void_Å": 0.3, "at_the_start": {"neighbours": {"N": {"count": 2, "shortest_Å": 2.18, "mean_Å": 2.19}, "Si": {"count": 3, "shortest_Å": 2.43, "mean_Å": 2.59}, "Ta": {"count": 8, "shortest_Å": 2.63, "mean_Å": 2.93}}, "charge_e": -0.51, "volume_Å³": 17.0, "moment_μB": 0.0, "atoms_near": "N 0.23 1.82 1.17; N -1.56 1.26 -0.94; Si 0.98 -1.70 -1.45; Si 2.27 -0.59 0.76; Ta -0.04 -2.37 1.14; Ta -1.88 1.38 1.30; Ta -0.69 -0.06 -2.67; Ta 0.30 2.32 -1.50; Ta 0.78 0.31 2.73; Si -2.57 -1.09 0.69; Ta 2.29 2.04 0.69; Ta 2.83 0.43 -1.57; Ta -1.83 -2.40 -1.35; N 1.33 1.00 -2.88; N 0.44 -1.80 3.00"}, "host_atoms_displaced_over_1_Å_at_the_start": {"Ta": 1}, "rise_in_the_cell's_pressure_on_insertion_GPa": 1.07, "estimated_change_at_a_relaxed_volume_eV": {"solution_energy": -0.02, "barrier": -0.11}, "at_the_top": {"neighbours": {"N": {"count": 1, "shortest_Å": 2.32, "mean_Å": 2.32}, "Si": {"count": 3, "shortest_Å": 2.43, "mean_Å": 2.66}, "Ta": {"count": 8, "shortest_Å": 2.53, "mean_Å": 3.04}}, "charge_e": -0.87, "volume_Å³": 20.3, "moment_μB": 0.0}, "moving_most_across_the_top": "Si, 2.4 Å from the guest", "at_the_end": {"neighbours": {"Si": {"count": 2, "shortest_Å": 2.45, "mean_Å": 2.49}, "Ta": {"count": 8, "shortest_Å": 2.58, "mean_Å": 2.91}}, "charge_e": -1.2, "volume_Å³": 21.1, "moment_μB": 0.0}, "jump_Å": 2.4, "neighbours_left_behind": 7, "other_atoms_that_moved_over_1_Å": ["Si 2.5", "Ta 1.3"], "band": [[0.0, 0.0], [0.1, 0.04], [0.1, 0.17], [0.5, 0.77], [0.8, 1.28], [1.1, 1.54], [1.4, 1.4], [2.0, 0.55], [2.4, 0.12]], "other_bands'_tops_eV": ["1.61", "1.65", "1.82 (unfinished)", "2.09 (unfinished)", "2.33 (unfinished)"], "moved_with_spin": false, "rise_in_the_cell's_pressure_from_start_to_top_GPa": 1.5}}, {"cell": 2, "doubts": ["Some of these results are doubtful; see the notes after them."], "solution_energy_eV": {"r²SCAN": -0.72, "PBEsol": -0.79, "RPBE": -0.55}, "barrier_eV": {"PBEsol": 3.42, "RPBE": 3.13}, "top_over_the_element_eV": {"PBEsol": 2.63, "RPBE": 2.59}, "end_over_start_eV": {"PBEsol": 2.69, "RPBE": 2.63}, "log10_of_the_hop's_rate_per_s": {"100 °C": {"r²SCAN": -32.8, "PBEsol": -33.3, "RPBE": -29.4, "spread": 3.9}, "400 °C": {"r²SCAN": -12.2, "PBEsol": -12.5, "RPBE": -10.3, "spread": 2.2}}, "host_settled_by_eV": {"r²SCAN": 1.43}, "in_r²SCAN": {"start's_distance_from_the_void_Å": 0.5, "at_the_start": {"neighbours": {"N": {"count": 1, "shortest_Å": 2.1, "mean_Å": 2.1}, "Si": {"count": 3, "shortest_Å": 2.37, "mean_Å": 2.6}, "Ta": {"count": 8, "shortest_Å": 2.7, "mean_Å": 2.91}}, "charge_e": -0.87, "volume_Å³": 18.9, "moment_μB": 0.0}, "host_atoms_displaced_over_1_Å_at_the_start": {"N": 4, "Si": 1, "Ta": 2}, "rise_in_the_cell's_pressure_on_insertion_GPa": 0.8, "estimated_change_at_a_relaxed_volume_eV": {"solution_energy": -0.02, "barrier": -0.06}, "at_the_top": {"neighbours": {"N": {"count": 2, "shortest_Å": 2.07, "mean_Å": 2.17}, "Si": {"count": 2, "shortest_Å": 2.43, "mean_Å": 2.49}, "Ta": {"count": 7, "shortest_Å": 2.53, "mean_Å": 2.98}}, "charge_e": -0.2, "volume_Å³": 18.5, "moment_μB": 0.0}, "moving_most_across_the_top": "Ta, 2.8 Å from the guest", "at_the_end": {"neighbours": {"N": {"count": 3, "shortest_Å": 2.06, "mean_Å": 2.1}, "Si": {"count": 2, "shortest_Å": 2.41, "mean_Å": 2.59}, "Ta": {"count": 8, "shortest_Å": 2.59, "mean_Å": 3.13}}, "charge_e": 0.39, "volume_Å³": 16.6, "moment_μB": 0.0}, "jump_Å": 3.03, "neighbours_left_behind": 7, "other_atoms_that_moved_over_1_Å": ["Ta 2.6"], "band": [[0.0, 0.0], [0.2, 0.2], [0.7, 0.86], [1.0, 1.54], [1.3, 2.31], [1.7, 3.01], [1.9, 3.33], [2.2, 3.29], [2.4, 3.12], [2.8, 2.72], [3.0, 2.63]], "other_bands'_tops_eV": ["3.44", "3.44", "3.48"], "proposed_paths_that_gave_no_band": 3, "moved_with_spin": false, "rise_in_the_cell's_pressure_from_start_to_top_GPa": 1.03}, "notes_on_the_results": {"doubts": ["The host settled by 1.4 eV around this guest, so its cell is no longer quite the one that other guests met."]}}, {"cell": 2, "took_the_site_of_a_host_atom": "Si", "solution_energy_eV": {"r²SCAN": 1.27, "PBEsol": 1.42, "RPBE": 1.19}, "barrier_eV": {"r²SCAN": 1.43, "PBEsol": 1.23, "RPBE": 1.28}, "top_over_the_element_eV": {"r²SCAN": 2.69, "PBEsol": 2.64, "RPBE": 2.48}, "end_over_start_eV": {"r²SCAN": 0.44, "PBEsol": 0.44, "RPBE": 0.43}, "log10_of_the_hop's_rate_per_s": {"100 °C": {"r²SCAN": -6.4, "PBEsol": -3.7, "RPBE": -4.4, "spread": 2.7}, "400 °C": {"r²SCAN": 2.5, "PBEsol": 4.0, "RPBE": 3.5, "spread": 1.5}}, "in_r²SCAN": {"start's_distance_from_the_void_Å": 2.6, "at_the_start": {"neighbours": {"Si": {"count": 4, "shortest_Å": 2.41, "mean_Å": 2.62}, "Ta": {"count": 7, "shortest_Å": 2.55, "mean_Å": 2.95}}, "charge_e": -1.05, "volume_Å³": 21.3, "moment_μB": 0.0}, "host_atoms_displaced_over_1_Å_at_the_start": {"Si": 1}, "rise_in_the_cell's_pressure_on_insertion_GPa": 2.76, "estimated_change_at_a_relaxed_volume_eV": {"solution_energy": -0.17, "barrier": 0.04}, "at_the_top": {"neighbours": {"Si": {"count": 2, "shortest_Å": 2.35, "mean_Å": 2.37}, "Ta": {"count": 9, "shortest_Å": 2.63, "mean_Å": 3.05}}, "charge_e": -1.31, "volume_Å³": 22.3, "moment_μB": 0.0}, "moving_most_across_the_top": "Si, 2.4 Å from the guest", "at_the_end": {"neighbours": {"Si": {"count": 2, "shortest_Å": 2.35, "mean_Å": 2.39}, "Ta": {"count": 9, "shortest_Å": 2.61, "mean_Å": 2.95}}, "charge_e": -1.34, "volume_Å³": 20.8, "moment_μB": 0.0}, "jump_Å": 2.12, "neighbours_left_behind": 5, "other_atoms_that_moved_over_1_Å": ["Si 2.2", "Si 1.9"], "band": [[0.0, 0.0], [0.2, 0.17], [0.5, 0.46], [0.6, 0.59], [0.8, 0.7], [1.2, 1.41], [1.5, 1.19], [1.8, 0.86], [2.1, 0.44], [2.1, 0.5], [2.1, 0.55]], "band's_warnings": ["neb_end_point"], "other_bands'_tops_eV": ["1.88 (unfinished)", "1.96 (unfinished)", "2.07 (unfinished)", "2.19 (unfinished)", "2.41 (unfinished)"], "moved_with_spin": false, "rise_in_the_cell's_pressure_from_start_to_top_GPa": -0.32}}, {"cell": 3, "solution_energy_eV": {"r²SCAN": 0.91, "PBEsol": 0.73, "RPBE": 1.04}, "barrier_eV": {"r²SCAN": 0.94, "PBEsol": 0.77, "RPBE": 0.72}, "top_over_the_element_eV": {"r²SCAN": 1.85, "PBEsol": 1.5, "RPBE": 1.76}, "end_over_start_eV": {"r²SCAN": -0.05, "PBEsol": 0.03, "RPBE": -0.11}, "log10_of_the_hop's_rate_per_s": {"100 °C": {"r²SCAN": 0.2, "PBEsol": 2.5, "RPBE": 3.2, "spread": 3.0}, "400 °C": {"r²SCAN": 6.1, "PBEsol": 7.4, "RPBE": 7.8, "spread": 1.7}}, "in_r²SCAN": {"start's_distance_from_the_void_Å": 0.3, "at_the_start": {"neighbours": {"N": {"count": 3, "shortest_Å": 2.09, "mean_Å": 2.11}, "Si": {"count": 2, "shortest_Å": 2.44, "mean_Å": 2.48}, "Ta": {"count": 7, "shortest_Å": 2.59, "mean_Å": 2.93}}, "charge_e": -0.04, "volume_Å³": 15.9, "moment_μB": 0.0}, "host_atoms_displaced_over_1_Å_at_the_start": {}, "rise_in_the_cell's_pressure_on_insertion_GPa": 1.28, "estimated_change_at_a_relaxed_volume_eV": {"solution_energy": -0.04, "barrier": -0.02}, "at_the_top": {"neighbours": {"N": {"count": 2, "shortest_Å": 2.09, "mean_Å": 2.13}, "Si": {"count": 2, "shortest_Å": 2.42, "mean_Å": 2.44}, "Ta": {"count": 7, "shortest_Å": 2.66, "mean_Å": 2.94}}, "charge_e": -0.12, "volume_Å³": 17.0, "moment_μB": 0.0}, "moving_most_across_the_top": "the guest", "at_the_end": {"neighbours": {"N": {"count": 2, "shortest_Å": 2.19, "mean_Å": 2.2}, "Si": {"count": 2, "shortest_Å": 2.39, "mean_Å": 2.43}, "Ta": {"count": 9, "shortest_Å": 2.67, "mean_Å": 3.06}}, "charge_e": -0.42, "volume_Å³": 18.4, "moment_μB": 0.0}, "jump_Å": 2.35, "neighbours_left_behind": 5, "other_atoms_that_moved_over_1_Å": ["Si 1.2", "Si 1.1"], "band": [[0.0, 0.0], [0.1, 0.08], [0.4, 0.47], [0.8, 0.42], [1.0, 0.62], [1.4], [1.8, 0.51], [2.1, 0.26], [2.4, -0.17]], "other_bands'_tops_eV": ["0.83", "1.84 (unfinished)", "1.97 (unfinished)"], "moved_with_spin": false, "rise_in_the_cell's_pressure_from_start_to_top_GPa": 0.36}}, {"cell": 3, "took_the_site_of_a_host_atom": "Si", "barrier_eV": {"PBEsol": 1.41, "RPBE": 1.2}, "end_over_start_eV": {"PBEsol": 0.56, "RPBE": 0.71}, "log10_of_the_hop's_rate_per_s": {"100 °C": {"r²SCAN": -7.2, "PBEsol": -6.2, "RPBE": -3.3, "spread": 3.9}, "400 °C": {"r²SCAN": 2.0, "PBEsol": 2.6, "RPBE": 4.2, "spread": 2.2}}, "in_r²SCAN": {"start's_distance_from_the_void_Å": 2.0, "at_the_start": {"neighbours": {"N": {"count": 1, "shortest_Å": 2.06, "mean_Å": 2.06}, "Si": {"count": 3, "shortest_Å": 2.36, "mean_Å": 2.54}, "Ta": {"count": 9, "shortest_Å": 2.62, "mean_Å": 3.08}}, "charge_e": null, "moment_μB": 0.0}, "host_atoms_displaced_over_1_Å_at_the_start": {"Si": 2}, "rise_in_the_cell's_pressure_on_insertion_GPa": 2.11, "estimated_change_at_a_relaxed_volume_eV": {"solution_energy": -0.1, "barrier": -0.11}, "at_the_top": {"neighbours": {"Si": {"count": 3, "shortest_Å": 2.35, "mean_Å": 2.37}, "Ta": {"count": 7, "shortest_Å": 2.62, "mean_Å": 3.0}}, "charge_e": null, "moment_μB": 0.0}, "moving_most_across_the_top": "the guest", "at_the_end": {"neighbours": {"Si": {"count": 3, "shortest_Å": 2.4, "mean_Å": 2.46}, "Ta": {"count": 7, "shortest_Å": 2.66, "mean_Å": 2.93}}, "charge_e": -1.38, "volume_Å³": 21.3, "moment_μB": 0.0}, "jump_Å": 2.55, "neighbours_left_behind": 7, "other_atoms_that_moved_over_1_Å": ["Si 2.2", "Si 2.1", "Si 1.1"], "band": [[0.0, 0.0], [0.1, 0.54], [0.7, 1.46], [1.3, 1.25], [1.3, 1.04], [1.3], [1.5, 1.38], [1.6, 1.27], [1.8, 1.24], [1.9, 1.31], [2.5, 1.05]], "band's_warnings": ["neb_end_point"], "other_bands'_tops_eV": ["1.77 (unfinished)", "1.77 (unfinished)", "1.91 (unfinished)", "1.94 (unfinished)"], "moved_with_spin": false, "rise_in_the_cell's_pressure_from_start_to_top_GPa": 0.95}}], "run_times": ["a search for paths on the learned potential PET-MAD-S 1.6 (111 atoms): 5,671 s on 16 vCPUs (AMD EPYC).", "r²SCAN relaxations and elastic bands in our DFT code, for a guest in a void, 16 runs (111 atoms): 22 to 157 s each on one H100.", "searches for saddles and their ends with a learned potential, and not DFT, 7 runs (111 atoms): 76 to 219 s each on one shared H100.", "a search for paths on the learned potential PET-MAD-S 1.6, 2 runs (111 atoms): 1,224 to 2,759 s each on 4 vCPUs (AMD EPYC 9755, Intel Xeon).", "searches for lower electronic states, and single points in r²SCAN, PBEsol and RPBE, in our DFT code, 7 runs (110 to 111 atoms): 41 to 123 s each on one H100.", "r²SCAN relaxation of an element's crystal in our DFT code (2 atoms): 13 s on 8 vCPUs (AMD EPYC).", "PBEsol relaxation of an element's crystal in our DFT code (2 atoms): 9 s on 8 vCPUs (AMD EPYC).", "RPBE relaxation of an element's crystal in our DFT code (2 atoms): 10 s on 8 vCPUs (AMD EPYC).", "searches for lower electronic states, and single points in r²SCAN, PBEsol and RPBE, in our DFT code, 3 runs (110 atoms): 40 to 50 s each on one H200."]}